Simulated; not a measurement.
{"formula": "Rb3NiO2", "space_group": "P4_12_12", "property": "a calculation that gave no result", "of": {"calculation": "magnetocrystalline anisotropy", "settings": {"functional": "r2SCAN", "self-consistent": false}}, "method": {"name": "magnetocrystalline anisotropy, for the crystal as relaxed in r²SCAN", "program": "dft"}, "notes": ["The remaining notes are on the crystal's structure and ground state.", "r²SCAN can choose the wrong magnetic order, or give one to a crystal that really has none."], "caution": "The crystal's structure or ground state is in some doubt; see the notes after the results.", "structure": {"cell": {"a": 6.282, "c": 14.517}, "sites": [["Rb", "4a", 0.0361, 0.0361, 0], ["Rb", "8b", 0.0164, 0.4834, 0.6249], ["Ni", "4a", 0.5027, 0.5027, 0], ["O", "8b", 0.1928, 0.2015, 0.2412]], "relaxed_in": "r²SCAN", "starting_structure": "a calculated one from the Materials Project"}, "ground_state": {"method": "r²SCAN", "program": "dft", "energy_above_hull_meV_per_atom": 0, "magnetic_order": "ferromagnetic", "kind_of_order_is_decided_in_this_method": false}, "notes_on_the_results": {"notes": ["The anisotropy is not settled, since the spins' response to spin–orbit coupling comes out unstable. An unstable response may be the method's fault, or the calculated collinear order may be no minimum.", "The remaining notes are on the crystal's structure and ground state.", "The magnetic order is undecided, since the lowest states are too close to rank with confidence.", "The gap depends on the order: in r²SCAN and on the same k-points, another state, with opposed spins and no net moment, has a gap that is 0.12 eV wider.", "Without a U, the gap in r²SCAN of a compound with moments on an open d shell can be several times too narrow."]}, "run_times": {"this_calculation": ["r²SCAN single point with force-theorem magnetic anisotropy, stopped by an error, 3 runs (24 atoms, 36 k-points, spin-polarised): 1.9 to 2.9 min each on 16 vCPUs (AMD EPYC), summing to 7.0 min."]}}